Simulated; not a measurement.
{"formula": "NdPO4", "space_group": "P2_1/c", "property": "the elastic constants, and the bulk, shear and Young's moduli", "method": {"name": "small strains, starting from the crystal as relaxed in RPBE", "program": "our DFT code", "run_in": "RPBE", "as_run": ["Our DFT code strained the relaxed crystal, in RPBE."], "by_quantity": ["bulk modulus: RPBE, Hill's mean"], "in_general": "The cell is strained slightly along each independent direction, its atoms are relaxed, and the elastic constants are read from the stresses, in the ground state's own method and magnetic order. The moduli are Hill's means for a dense polycrystal at 0 K. They say how a perfect crystal gives at first, and nothing of when it yields or breaks. Our DFT code, VASP or ABINIT gives the forces and stresses, and our own scripts fit the constants to them. Outside our DFT code they also relax the atoms, and they correct VASP's stress for its cutoff.", "caveats": ["Our PAW files hold the 4f electrons of Nd in the core, as those of a trivalent ion, so its 4f moments and levels are left out unless a method treats that shell by name."]}, "notes": ["Our DFT code strained the relaxed crystal, in RPBE."], "values": {"bulk_modulus_in_GPa": 94, "shear_modulus_in_GPa": 45, "Young's_modulus_in_GPa": 117}, "structure": {"cell": {"a": 6.501, "b": 7.133, "c": 8.299, "beta": 125.26}, "sites": [["Nd", "4e", 0.1929, 0.1564, 0.2889], ["P", "4e", 0.3066, 0.6594, 0.1977], ["O", "4e", 0.1178, 0.6712, 0.62], ["O", "4e", 0.1855, 0.5041, 0.2502], ["O", "4e", 0.3404, 0.5987, 0.0333], ["O", "4e", 0.4195, 0.2086, 0.1269]], "relaxed_in": "RPBE", "starting_structure": "a measured one from the Crystallography Open Database"}, "notes_on_the_results": {"notes": ["Elastic constants in GPa (atoms relaxed under strains of about 1%, x along a and y in the plane of a and b): C₁₁ = 213, C₁₂ = 68.1, C₁₃ = 74.4, C₂₂ = 165, C₂₃ = 61.9, C₃₃ = 110, C₄₄ = 45.5, C₅₅ = 48.4, C₆₆ = 47.3, C₁₅ = −0.5, C₂₅ = −14.6, C₃₅ = −12.7, C₄₆ = −8.3.", "A polycrystal, by Hill's mean: bulk modulus 94.3 GPa, shear modulus 45.2 GPa, Young's modulus 117 GPa, Poisson's ratio 0.29."]}, "run_times": {"this_calculation": ["Our DFT code, RPBE relaxation in a fixed cell for the elastic constants, 9 runs (24 atoms, 60 k-points): from 10 s (4 steps) to 63 s (6 steps) on 16 vCPUs, summing to 4.3 min."]}}